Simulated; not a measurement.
{"material": "amorphous Si₃₆Ge₂₄Te₄₀", "nominal_atomic_percent": {"Ge": 24.0, "Si": 36.0, "Te": 40.0}, "how_its_cells_were_made": "A learned potential (a NEP) cooled 6 melts of about 100 atoms (starting temperature 1200 K) at 0.7 K/ps, under 0.3 GPa, and another, PET-MAD, annealed them. VASP, in r²SCAN+rVV10 without spin, then relaxed each glass's atoms and volume at 0 K. The melts were cooled under a load, which was chosen to bring six trial glasses near their measured densities. So fast a quench leaves more disorder than a real glass has, and the composition may really crystallise or unmix.", "cell": "Number 1 of 6. One cell's values scatter about the glass's.", "atoms_in_the_cell": {"Ge": 24, "Si": 36, "Te": 40}, "structure": {"method": "A learned potential's quench, last relaxed in r²SCAN+rVV10 by our DFT code.", "cubic_cell_side_angstrom": 14.172, "positions_angstrom": {"Ge": [[1.57, 6.65, 10.58], [8.56, 14.06, 6.48], [12.82, 10.85, 9.31], [5.19, 8.69, 10.5], [5.8, 2.63, 11.01], [3.94, 6.65, 11.26], [0.28, 5.0, 11.98], [4.55, 10.6, 11.98], [4.28, 4.41, 10.24], [4.93, 10.44, 0.23], [4.23, 9.61, 5.22], [0.87, 10.23, 6.44], [9.99, 7.86, 8.74], [5.03, 4.75, 6.24], [7.88, 11.59, 6.15], [0.69, 1.08, 5.91], [11.31, 4.12, 0.96], [7.02, 10.52, 8.26], [11.9, 12.96, 5.61], [1.26, 8.01, 2.8], [5.83, 2.61, 5.1], [4.86, 9.25, 7.96], [3.03, 4.0, 14.15], [3.41, 8.49, 1.19]], "Si": [[10.85, 0.46, 7.17], [7.82, 12.56, 12.36], [11.08, 0.43, 9.53], [3.86, 6.03, 4.53], [8.04, 4.13, 8.13], [2.18, 10.56, 11.65], [10.8, 0.41, 13.85], [8.65, 9.6, 9.83], [10.48, 8.98, 6.56], [8.02, 1.61, 4.9], [5.01, 1.03, 6.68], [9.6, 1.74, 3.16], [6.83, 0.4, 8.03], [11.03, 2.73, 6.48], [3.45, 4.17, 8.01], [9.39, 1.68, 10.68], [11.6, 2.48, 4.23], [12.3, 2.31, 13.78], [7.71, 2.15, 14.15], [11.93, 12.81, 12.84], [8.86, 3.44, 6.05], [9.89, 5.37, 8.91], [11.37, 12.52, 10.59], [9.54, 11.25, 11.32], [0.92, 11.55, 0.63], [8.76, 0.6, 12.7], [13.08, 8.82, 2.94], [9.09, 3.27, 1.51], [0.01, 13.11, 13.31], [7.63, 4.77, 2.49], [7.49, 2.2, 9.4], [4.17, 13.26, 5.76], [5.71, 12.65, 11.31], [5.67, 3.33, 2.84], [6.04, 12.57, 9.02], [12.64, 3.31, 11.64]], "Te": [[7.22, 11.76, 0.53], [6.48, 6.12, 7.95], [10.79, 7.92, 2.14], [14.15, 12.81, 7.09], [5.86, 1.21, 1.49], [5.26, 7.84, 3.41], [12.83, 8.62, 5.55], [2.45, 14.14, 4.2], [1.45, 9.12, 9.69], [13.13, 11.32, 2.26], [1.31, 5.48, 8.24], [3.27, 12.46, 0.93], [10.87, 10.58, 13.43], [12.49, 4.59, 3.25], [7.54, 8.11, 11.58], [1.17, 12.8, 11.06], [11.42, 6.54, 14.01], [6.84, 4.13, 12.87], [2.16, 3.21, 11.45], [8.63, 5.56, 4.68], [0.65, 5.19, 0.36], [1.97, 10.45, 3.92], [5.77, 11.83, 4.38], [13.32, 1.61, 9.89], [10.1, 13.72, 1.98], [8.84, 9.57, 4.72], [0.98, 9.35, 13.54], [3.01, 1.65, 8.1], [10.63, 11.2, 7.71], [10.2, 4.14, 11.33], [0.41, 1.26, 0.15], [1.53, 6.71, 5.14], [4.48, 0.58, 12.03], [3.27, 4.18, 2.88], [11.94, 4.85, 7.55], [3.68, 11.88, 8.0], [12.24, 8.12, 9.95], [7.66, 6.78, 1.1], [13.17, 0.6, 3.78], [4.39, 6.41, 13.82]]}}, "density": {"method": "The volume that VASP's r²SCAN+rVV10 gave after the learned potential's quench.", "known_error": "It was about 4% under the measured density in 32 chalcogenide glasses and films.", "g_per_cm3": 4.58}, "thermal_conductivity": {"method": "Calculated by the harmonic theory of Allen and Feldman, in r²SCAN+rVV10 without spin, by our plane-wave PAW DFT code. That relaxed the cell's atoms again at its volume, to 0.003 eV/Å, and found its force constants by perturbation theory, at 300 eV and Γ. They were interpolated to 4×4×4 wavevectors. The long-ranged forces of the Born charges are left out in this cell, where the filled and empty levels at that k-point, which may be a defect's, lie within 0.5 eV, and the levels there are smeared by 0.05 eV. A mode's diffusivity sums its couplings to the others by the heat flux, and we gave that sum's delta function a Gaussian's standard deviation of 0.49 meV, which is four spacings of the lower half of the modes. The modes have Bose–Einstein statistics, and the structure is frozen at every temperature. Anharmonicity, the long free paths of sound waves, any electrons' heat and a film's interfaces are left out.", "known_error": "It usually reads low, and it failed its check on changes. For about 35 chalcogenide glasses and films at room temperature, it gave a median of about 0.75 of the measured value, and 0.6 to 1.15 for eight in ten. Most bulk selenides read about 0.7, as did Ge₂Sb₂Te₅, the best-measured film, while one laboratory's films and two Te-rich glasses mostly read high. It followed the changes among bulk Ge–Ga–Se glasses, but among like tellurides it did worse than assuming none. Other temperatures are unchecked, and many such glasses soften or crystallise below 600 K.", "at_300_k_w_per_m_k": 0.171, "along_x_y_and_z_at_300_k_w_per_m_k": [0.177, 0.153, 0.184], "by_temperature_w_per_m_k": {"100 K": 0.149, "150 K": 0.161, "200 K": 0.166, "250 K": 0.17, "300 K": 0.171, "400 K": 0.173, "500 K": 0.174, "600 K": 0.175}}, "run_times": ["r²SCAN+rVV10 relaxation, perturbation theory and Allen–Feldman sums in our DFT code (100 atoms): 754 s on 16 vCPUs (AMD EPYC)."]}